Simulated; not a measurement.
{"formula": "Ag2Ga2Te3Se", "space_group": "C2", "property": "large polarons", "method": {"name": "r²SCAN+rVV10, by Fröhlich's model and Feynman's solution of it, from the band masses, the Born charges and the vibrations at Γ, with the response to a field in r²SCAN", "program": "dft", "known_error": "In our tests on six simple semiconductors and halides, the electrons' coupling lay within 20% of the value that follows from measurements in five (listed by Devreese, arXiv:cond-mat/0004497) and was half of it in CuCl (whose measured phonon we took from memory), and holes, edges of d or f bands and compounds of Pb, Bi or Po weren't tested."}, "notes": ["Spin–orbit coupling is left out. Where an edge is made of the levels of Te or Se, other than s levels, it can change that carrier's mass severalfold, and the other values change with the mass.", "Masses are in electron masses, at the polar phonons' energy from each band edge, and α is the Fröhlich coupling. The model leaves out short-range forces, which can trap a carrier whatever its α.", "The remaining notes are on the crystal's structure and ground state.", "r²SCAN+rVV10 puts Cu's and Ag's filled d levels too high, so such a compound's gap is typically 0.6 to 1.1 eV too narrow, and can close.", "With spin–orbit coupling a gap in r²SCAN+rVV10 is usually too narrow, so it needn't be nearer the real one than the gap without."], "caution": "Some of these results are doubtful; see the notes after them.", "structure": {"cell": {"a": 13.197, "b": 6.291, "c": 6.198, "beta": 117.02}, "sites": [["Ag", "4c", 0.1179, 0, 0.857], ["Ga", "4c", 0.1218, 0.4778, 0.3822], ["Te", "2a", 0, 0.7118, 0], ["Te", "4c", 0.2499, 0.7345, 0.7341], ["Se", "2b", 0, 0.2663, 0.5]], "relaxed_in": "r²SCAN+rVV10", "starting_structure": "a calculated one from the Open Quantum Materials Database"}, "values": {"electron_frohlich_coupling": 0.15, "electron_polaron_binding_meV": 3.5, "electron_polaron_mass_m_e": 0.089, "hole_frohlich_coupling": 0.274, "hole_polaron_binding_meV": 6.5, "hole_polaron_mass_m_e": 0.28, "mean_longitudinal_polar_phonon_meV": 24}, "ground_state": {"method": "r²SCAN+rVV10", "program": "dft", "energy_above_hull_meV_per_atom": 9, "magnetic_order": "none"}, "notes_on_the_results": {"notes": ["ε∞ is 9.43 and ε₀ is 11.8, and 1/ε∞ − 1/ε₀, as a mean over directions, is 0.0211. The longitudinal polar modes that screen most lie between 17 and 30 meV.", "Electrons, at Γ: the conductivity mass is 0.087, and α uses ⟨√m⟩² = 0.085. Summed over the polar modes, α is 0.15, and with a mean phonon of 24 meV the length √(ħ/2mω) is 43.6 Å. The polaron is bound by 3.5 meV, and its mass is 0.089.", "Holes, at Γ: the conductivity mass is 0.26, and α uses ⟨√m⟩² = 0.29. Summed over the polar modes, α is 0.27, and with a mean phonon of 24 meV the length √(ħ/2mω) is 23.8 Å. The polaron is bound by 6.5 meV, and its mass is 0.28. With the band's anisotropy, the coupling adds to the polaron's mass, to first order, as α = 0.37 would in a round band. By direction and band, the masses run from about 0.079 to 0.75 or more, so one mass stands for them only roughly.", "Each band within 0.12 eV of an edge is calculated out to 0.4 Å⁻¹ from it, and interpolated smoothly between the calculated directions. The conductivity mass is from the carriers' mean squared speed in those bands, by Boltzmann's weights. Their kT is set to two fifths of the phonons' energy, so that a parabolic band's current would be carried at that energy.", "For the coupling and the range of masses, a band is taken as a parabola in each direction, which understates α and the polaron's mass where it flattens further out. Where it doesn't reach the phonons' energy, the parabola is fitted where it comes nearest to that, and is rough. In the coupling, a split-off band counts by its Boltzmann factor at 300 K, or is left out if it's over 0.04 eV away and flat in some direction. A polaron's mass is the conductivity mass times the factor that Feynman's whole solution gives for the ellipsoid that best fits its band.", "With so narrow a calculated gap, ε∞ and a light band's mass can be far off, and the polarons' values with them."]}, "run_times": {"this_property": ["r²SCAN+rVV10 finite-difference Γ-point phonons with their ground state (8 atoms, 180 k-points): 3.3 min on 16 vCPUs (AMD EPYC).", "r²SCAN DFPT permittivity and Born charges with their ground state (8 atoms, 180 k-points, further k-points of its own for the field's response): 3.7 min on 16 vCPUs (AMD EPYC).", "r²SCAN+rVV10 single point with band energies (8 atoms, 120 k-points, bands at 105 k-points): 14 s on 16 vCPUs (AMD EPYC).", "Together these used 1.9 vCPU-hours."]}}